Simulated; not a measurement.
{"formula": "Fr2LiNbSe4", "space_group": "Fddd", "property": "relaxed structure and formation energy", "method": {"name": "r²SCAN+rVV10", "program": "dft", "known_error": "On compounds with a large volume per atom in our tests, it missed measured formation enthalpies by 0.06 eV per atom and volumes by 1.7% on average."}, "notes": ["A learned potential took the relaxation's first steps, and DFT finished it. No distortion of lower symmetry was looked for, except any that an order of spins or orbitals brings, so the crystal may be unstable against one.", "The values with spin–orbit coupling rest on a further run, with no atom moved. All the others leave it out.", "The hull is built from a list of measured and predicted phases of these elements, in the same method. Most of those were relaxed by a learned potential and then loosely by DFT, which in a few left the potential's cell as it was.", "Our list of phases has no other structure of this formula, so none was compared.", "Nearly all the compounds of Fr from which the hull is built are copies of like elements' compounds, so a missing competing phase is likelier than usual.", "Francium has no stable isotope, so this crystal is radioactive.", "The gap in r²SCAN+rVV10 is typically 20 to 30% too narrow, by our tests."], "values": {"formation_energy_eV_per_atom": -1.309, "energy_above_hull_meV_per_atom": 0, "band_gap_eV": 2.16, "gap_is_direct": true, "least_direct_gap_eV": 2.16, "density_g_per_cm3": 4.99, "volume_Å3_per_atom": 35.87, "magnetic_order": "none", "formation_energy_with_spin_orbit_eV_per_atom": -1.31, "band_gap_with_spin_orbit_eV": 2.15, "least_direct_gap_with_spin_orbit_eV": 2.15, "dimensions_of_bonding": 3, "is_polar": false, "nearest_neighbours_Å": {"Nb–Se": 2.4, "Li–Se": 2.56, "Fr–Se": 3.75}, "neighbours": {"Fr": "8 Se at 3.75 to 3.95 Å", "Li": "4 Se at 2.56 Å [LiSe₄ tetrahedron, angles 98 to 116°]", "Nb": "4 Se at 2.40 Å [NbSe₄ tetrahedron]", "Se": "1 Nb at 2.40 Å, 1 Li at 2.56 Å and 4 Fr at 3.75 to 3.95 Å"}, "shortest_distances_of_other_pairs_Å": {"Li–Nb": 3.11}, "lowest_mixture_of_other_formulas": [{"formula": "Fr3NbSe4", "space_group": "Pnma", "share_of_atoms": 0.667, "formation_energy_eV_per_atom": -1.343, "structure_is_by_analogy": true}, {"formula": "Li2Se", "space_group": "Fm-3m", "share_of_atoms": 0.172, "formation_energy_eV_per_atom": -1.42, "structure_is_from": "the Materials Project"}, {"formula": "NbSe3", "space_group": "P2_1/m", "share_of_atoms": 0.104, "formation_energy_eV_per_atom": -0.801, "structure_is_from": "the Materials Project"}, {"formula": "Li9Nb14Se28", "space_group": "P-1", "share_of_atoms": 0.057, "formation_energy_eV_per_atom": -1.204, "structure_is_by_analogy": true}], "energy_above_that_mixture_meV_per_atom": -17}, "structure": {"origin_choice": 2, "cell": {"a": 6.213, "b": 14.368, "c": 25.715}, "sites": [["Fr", "16g", 0.125, 0.125, 0.447], ["Li", "8a", 0.125, 0.125, 0.125], ["Nb", "8b", 0.125, 0.125, 0.625], ["Se", "32h", 0.1051, 0.28, 0.9282]], "relaxed_in": "r²SCAN+rVV10", "before_relaxation": {"source": "a guess, made by putting other elements into another crystal's structure, with its cell estimated from like compounds, by learned potentials and a fit to DFT's volumes", "space_group": "Fddd", "origin_choice": 2, "cell": {"a": 6.313, "b": 14.764, "c": 25.861}, "sites": [["Fr", "16g", 0.125, 0.125, 0.4463], ["Li", "8a", 0.125, 0.125, 0.125], ["Nb", "8b", 0.125, 0.125, 0.625], ["Se", "32h", 0.103, 0.2803, 0.9281]]}}, "notes_on_the_results": {"notes": ["Through its 4 Se, Li shares edges with 2 Nb. Through its 4 Se, Nb shares edges with 2 Li. That count leaves out Fr.", "The formation energy is relative to bcc Fr (a calculated form, as the solid has never been made), bcc Li, bcc Nb and trigonal Se.", "The relaxed crystal is itself among the listed phases, one built by analogy with a form of Cs₂LiNbSe₄.", "No moments survive from a start with parallel spins.", "The band gap is direct, at Γ."]}, "run_times": {"relaxation_and_ground_state": ["The learned potential PET-MAD, first guess at the structure, which DFT may not use (16 atoms): 10 s on 4 vCPUs (Intel Xeon).", "r²SCAN+rVV10 single point, 2 runs (16 atoms): 89 s (15 k-points) and 3.8 min (20 k-points, spin-polarised) on 4 vCPUs (Intel Xeon).", "r²SCAN+rVV10 relaxation, 2 runs (16 atoms): 70 s (80 k-points, 2 steps) and 2.9 min (20 k-points, 6 steps) on 16 vCPUs (Intel Xeon).", "r²SCAN+rVV10 single point with band energies (16 atoms, 20 k-points, bands at 32 k-points): 37 s on 16 vCPUs (Intel Xeon).", "r²SCAN+rVV10 single point with band energies (16 atoms, 20 k-points, bands at 4 k-points): 1.7 min on 4 vCPUs (Intel Xeon).", "r²SCAN+rVV10+SOC single point with band energies (16 atoms, 15 k-points, bands at 8 k-points): 4.4 min on 16 vCPUs (Intel Xeon).", "Together these used 2.9 vCPU-hours."]}}